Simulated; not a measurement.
{"formula": "PdSn", "space_group": "Pnma", "property": "Bader charges", "method": {"name": "r²SCAN, with Bader's analysis of the density", "program": "our DFT code", "known_error": "In our tests on over 100 crystals, our DFT code's and VASP's mean charges of an element differed by 0.01 e in the median, and by about 0.3 e at most, in perchlorates, where our DFT code's match a calculation with all the electrons."}, "notes": ["A Bader charge is not an oxidation state: in a salt it's usually smaller, and in an alloy it also counts how the atoms share the space.", "Our own script averages the atoms' charges, and gives any maximum of the density on a bond between two like atoms of a non-metal or metalloid to those atoms.", "Electrons between the atoms, as in an electride, count as an atom's unless the density has a maximum there.", "The values leave out spin–orbit coupling."], "caution": "The crystal's structure or ground state is in some doubt; see the notes after the results.", "structure": {"cell": {"a": 6.096, "b": 3.945, "c": 6.475}, "sites": [["Pd", "4c", 0.009, 0.25, 0.1923], ["Sn", "4c", 0.1927, 0.25, 0.5918]], "relaxed_in": "r²SCAN", "starting_structure": "a measured one from the Crystallography Open Database"}, "values": {"mean_charges_e": {"Pd": -0.59, "Sn": 0.59}, "mean_basin_volumes_Å3": {"Pd": 19.3, "Sn": 19.6}}, "ground_state": {"method": "r²SCAN", "program": "our DFT code", "energy_above_hull_meV_per_atom": 0, "magnetic_order": "none"}, "notes_on_the_results": {"notes": ["The remaining notes are on the crystal's structure and ground state.", "Learned potentials relaxed some other structures of this formula and put them higher, and DFT didn't calculate them, so one may still be lower."]}, "run_times": {"this_property": ["Our DFT code, r²SCAN single point with Bader charges (8 atoms, 540 k-points): 37 s on 4 vCPUs (Intel Xeon)."]}}